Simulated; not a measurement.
{"formula": "Zr4IrPd", "space_group": "Cmmm", "property": "orbital make-up of the electronic states", "method": {"name": "r²SCAN, with Löwdin's projections of the states", "program": "our DFT code", "known_error": "In our tests on 61 crystals, our DFT code and VASP agreed within 0.05 eV on a centre and 1 point on a share nine times in ten, but another choice of orbitals often changes a share by 10 to 60% of itself, and typically moves a centre by 0.1 eV, or by 0.3 for an early metal's d and 0.7 for a metal's p."}, "notes": ["Our DFT code projects the states on free atoms' orbitals, made orthogonal by Löwdin's method, and our own script averages over energy, so counts and shares are approximate.", "A shell's centre is the mean energy of the middle 80% of its filled states, over all its element's atoms, and its marks are the means around their 10% and 90% points. Its count includes its share of the bonds, so a formally empty shell has one too.", "Energies are from the Fermi level, and states are counted down to −12 eV, or −17 for Zr 4d. A shell may have gaps between its marks, so its centre is a mean and needn't be a level. Weight in a distant band can pull a mark far out, and the centre too.", "Densities of states are of both spins, and are converged to about 5%, except beside narrow peaks and in dips. Those at the Fermi level are averaged over about 0.1 eV, so beside a steep edge they take in its tail.", "The rest of the states lies in shells that aren't named, such as most elements' outer s, or in no orbital, as between the atoms. Most metals' empty p shells aren't projected on, so their neighbours' counts and shares take in part of that weight.", "These states are calculated without spin–orbit coupling, which would split Ir 5d."], "structure": {"cell": {"a": 4.705, "b": 10.66, "c": 4.696}, "sites": [["Zr", "4i", 0, 0.3443, 0], ["Zr", "4j", 0, 0.1537, 0.5], ["Ir", "2a", 0, 0, 0], ["Pd", "2c", 0.5, 0, 0.5]], "relaxed_in": "r²SCAN", "starting_structure": "a calculated one from the Open Quantum Materials Database"}, "values": {"filled_shells": {"Zr 4d": {"electrons_per_atom": 3.0, "centre_eV": -1.85, "lower_mark_eV": -4.2, "upper_mark_eV": -0.4}, "Ir 5d": {"electrons_per_atom": 8.0, "centre_eV": -3.18, "lower_mark_eV": -4.3, "upper_mark_eV": -1.6}, "Pd 4d": {"electrons_per_atom": 9.2, "centre_eV": -3.8, "lower_mark_eV": -4.5, "upper_mark_eV": -2.0}}, "states_at_the_fermi_level_per_eV_per_atom": 0.59, "mean_states_per_eV_per_atom_in_ranges_from_the_fermi_level": {"−1.5 to 0 eV": 1.0, "−0.3 to 0 eV": 0.65, "0 to 0.3 eV": 0.52, "0 to 1.5 eV": 0.85}, "shares_at_the_fermi_level_percent": {"Zr 4d": 65, "Ir 5d": 9, "Pd 4d": 7, "the rest": 19}, "states_at_the_fermi_level_per_eV_per_atom_of_its_element": {"Zr 4d": 0.57, "Ir 5d": 0.31, "Pd 4d": 0.25}}, "ground_state": {"method": "r²SCAN", "program": "our DFT code", "energy_above_hull_meV_per_atom": 31, "magnetic_order": "none"}, "notes_on_the_results": {"notes": ["Within 1.5 eV of the Fermi level the density of states, per eV and atom and averaged over about 0.1 eV, is highest (1.69) at −0.75 eV. It stays above half of that from −0.97 to −0.33 eV. Within 1.5 eV of the Fermi level it is lowest (0.41) at +0.35 eV."]}, "run_times": {"this_property": ["Our DFT code, r²SCAN single point with density of states (6 atoms, 8×8×8 k-mesh, 3,150-point k-mesh for the density of states): 20 s on 16 vCPUs (AMD EPYC)."]}}